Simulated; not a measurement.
{"material": "amorphous SrTiO₃", "defect": "interstitial H", "method": "These results are calculated by density functional theory, in the hybrid HSE06 unless a key names another functional. The film is modelled by 6 periodic cells, with no surface, which were chosen from 8 for a low energy and a wide gap. First the learned potential PET-MAD-S 1.6 quenched them from the melt at about 60 K/ps, with springs to keep hot anions from pairing. r²SCAN then aged each by keeping whichever of over 100 local disturbances lowered it, and r²SCAN+rVV10 relaxed it to zero stress. Plain r²SCAN then relaxed its atoms once more. Each site is a random hollow of a cell. The film only relaxes about the defect, and isn't melted or annealed with it, so an impurity that was there during growth may be bonded otherwise. The search can move the defect by a bond or more, and to another place at each charge. Our plane-wave PAW DFT code relaxed each charge at fixed volume and spin, first in r²SCAN (500 eV) from distorted starts and from the neighbouring charges' structures, and then in HSE06 (450 eV) from the best of those, at Γ. Spin–orbit coupling and zero-point motion are left out. Charged cells have Kumagai and Oba's correction, and vertical levels that of Gake et al., both in our own code, with the film's dielectric constants from perturbation theory in r²SCAN, at Γ in one to three of its cells. A carrier that is trapped away from the defect gets a point charge of its own, even in a neutral cell. Where such a neutral has one pair and no spin, the defect's point charge is shifted by the dipole of the ions' moves. With a distant carrier the correction is rough, and can be off by more than the error stated below.", "known_error": "In our tests, mostly on vacancies, H and main-group guests in oxides and nitrides, a site's thermodynamic level in HSE06 moved by 0.05 eV in VASP at the same structures (root mean square), by 0.2 in a cell four times as large, and by 0.2 with 60% more starts, which moved a mean of six sites by 0.1. Most hardly moved, and a few by 1 eV or more. Those starts moved HSE06's vertical levels by 0.4 eV, and formation energies in both HSE06 and r²SCAN by 0.2, apart from two sites in Si₃N₄. Where we compared them, HSE06's gaps of such cells lay from about 1.5 eV under measured ones (SiO₂ and AlN) to about 1 over (Nb₂O₅), so whether a level near an edge is in a real film's gap isn't settled.", "check_against_measurements": "In HSE06, eleven vertical levels in amorphous oxides were 0.9 eV from measured absorption, photoemission and detrapping energies (root mean square), which misses our bar of 0.6, though an absorption also has the attraction that these leave out. The error in a change was 1.2 eV, against 2.1 for predicting none. HSE06's thermodynamic levels in two silicate glasses failed against redox potentials in melts: under 80% of pairs were in order, and changes were worse than predicting none. A melt compensates each charge and these cells don't, and the errors follow the defect's charge, by about 1 eV for each unit.", "definitions": "A level is the Fermi level at which two relaxed charges are equal in energy, whatever barrier lies between them. A vertical level keeps the atoms of its first charge, and has no attraction between electron and hole. Each method's edges are its own highest filled and lowest empty levels of the same cell with nothing added. They can be tail states, and they and the film's own traps can lie on the miscoordinated atoms that a fast quench leaves. U is the level at which a charge gains an electron less that at which it loses one. It is given only at sites where every carrier is on or beside the defect, so its mean needn't be the difference of the mean levels. A carrier counts as spread if under about half of it lies in a sphere of 15 atoms' volume. So small a cell can't hold a shallow, hydrogen-like state. A state with no unpaired electron is spin-restricted. Each method has its own state of each charge, which is the lowest that it found before any correction, except that one with a spread carrier has to be 0.7 eV lower to count, and one with a carrier trapped elsewhere 0.5 eV. Charges that weren't tried can be lower, as the film itself can trap further carriers. A bond is any contact within 0.45 Å of the covalent radii's sum that no third atom bridges at over 80°. But two cations, or two anions, that have two N or O neighbours in common count as bonded only if they share a filled orbital near the gap. Formation energies have the Fermi level at the method's own valence edge, and exchange atoms with H₂ molecules. They leave out what the glass itself gained, where undoing the defect shows a gain. An atom's spin or share is that in its Voronoi cell. Where a state lists contacts between the film's cations, two that have an N or O neighbour in common appear only if they share a filled orbital near the gap. A real bond can be missing from that list.", "charges_tried": ["+1", "0", "−1"], "site": "3 of 6", "place_angstrom": [4.84, 7.74, 11.92], "the_host_cells_atoms_by_number_of_bonds_in_r2scan": {"O": {"3": 5, "4": 50, "5": 7, "6": 1}, "Sr": {"6": 7, "7": 8, "8": 5, "9": 1}, "Ti": {"4": 3, "5": 11, "6": 7}}, "structure_before_relaxing_made_from_the_r2scan_host": {"lattice_angstrom": [[11.276, 0.061, 0.362], [0.058, 11.04, -0.125], [0.376, -0.13, 12.025]], "positions_angstrom": {"O1": [2.14, 9.88, 2.9], "O2": [3.63, 4.56, 11.23], "O3": [3.22, 4.97, 8.41], "O4": [2.1, 11.0, 0.43], "O5": [11.29, 9.67, 11.74], "O6": [5.73, 1.64, 10.66], "O7": [7.1, 1.14, 0.83], "O8": [6.98, 6.11, 3.68], "O9": [2.59, 9.4, 5.46], "O10": [4.28, 10.55, 9.58], "O11": [4.63, 5.08, 3.17], "O12": [5.54, 3.71, 0.81], "O13": [1.53, 6.75, 10.02], "O14": [5.35, 9.68, 12.7], "O15": [8.97, 7.04, 8.96], "O16": [0.37, 9.31, 8.55], "O17": [8.07, 4.92, 1.52], "O18": [10.39, 0.98, 8.86], "O19": [9.94, 7.05, 2.75], "O20": [-0.15, 11.78, 5.2], "O21": [0.63, 2.52, 0.6], "O22": [6.67, 8.73, 8.62], "O23": [0.37, 2.01, 3.26], "O24": [2.42, 8.28, 0.55], "O25": [10.29, 5.78, 11.93], "O26": [4.2, 2.72, 5.02], "O27": [6.93, 2.51, 6.36], "O28": [7.71, 4.92, 7.4], "O29": [10.54, 0.25, 1.98], "O30": [6.43, 3.23, 3.22], "O31": [10.13, 1.13, 11.49], "O32": [0.64, 5.27, 1.4], "O33": [10.93, 3.56, 9.68], "O34": [10.04, 6.41, 5.45], "O35": [6.11, 11.62, 7.82], "O36": [1.06, 6.45, 7.1], "O37": [7.2, 9.19, 2.48], "O38": [3.29, 2.39, 9.82], "O39": [5.06, 2.98, 8.04], "O40": [6.09, 7.84, 5.69], "O41": [0.86, 4.46, 4.18], "O42": [3.58, 0.94, 7.33], "O43": [8.44, 3.21, 11.34], "O44": [5.76, 6.49, 1.13], "O45": [10.09, 4.33, 3.09], "O46": [8.73, 1.11, 3.95], "O47": [5.36, 5.22, 5.94], "O48": [4.18, 8.35, 2.67], "O49": [6.08, 4.64, 9.6], "O50": [1.18, 0.4, 10.26], "O51": [10.3, 9.67, 4.11], "O52": [8.26, 2.51, 8.84], "O53": [4.23, 1.44, 2.59], "O54": [9.02, 9.31, 6.89], "O55": [5.28, 0.24, 5.3], "O56": [1.52, 2.73, 6.12], "O57": [1.11, 7.37, 3.73], "O58": [2.7, 3.57, 2.29], "O59": [9.91, 3.28, 6.23], "O60": [3.58, 7.83, 8.31], "O61": [3.52, 6.88, 4.87], "O62": [9.04, 9.82, 9.95], "O63": [7.53, 8.25, 11.92], "Sr64": [7.97, 4.18, 5.0], "Sr65": [3.69, 2.02, 12.33], "Sr66": [10.15, 5.21, 7.72], "Sr67": [8.67, 10.24, 0.58], "Sr68": [9.08, 2.47, 1.73], "Sr69": [6.44, 10.2, 10.55], "Sr70": [2.88, 4.71, 5.82], "Sr71": [5.87, 6.55, 7.92], "Sr72": [1.45, 1.84, 8.29], "Sr73": [8.78, 0.91, 6.92], "Sr74": [6.44, 11.49, 3.05], "Sr75": [0.22, 8.78, 1.76], "Sr76": [10.63, 7.65, 10.56], "Sr77": [1.16, 4.5, 11.0], "Sr78": [7.72, 5.71, 11.25], "Sr79": [2.66, 0.68, 4.68], "Sr80": [0.17, 8.72, 6.07], "Sr81": [8.3, 8.18, 4.55], "Sr82": [3.26, 5.99, 1.32], "Sr83": [2.47, 9.2, 10.27], "Sr84": [4.75, 9.56, 6.96], "Ti85": [6.33, 5.07, 2.27], "Ti86": [11.11, 6.03, 4.12], "Ti87": [11.38, 2.72, 5.44], "Ti88": [0.38, 0.63, 0.08], "Ti89": [5.36, 6.47, 4.74], "Ti90": [2.29, 6.6, 8.41], "Ti91": [4.55, 3.09, 3.28], "Ti92": [6.87, 2.4, 11.86], "Ti93": [0.91, 3.57, 2.28], "Ti94": [6.06, 8.39, 1.34], "Ti95": [9.81, 5.61, 1.68], "Ti96": [2.75, 8.32, 4.05], "Ti97": [10.36, 0.39, 3.93], "Ti98": [4.26, 4.02, 9.63], "Ti99": [9.67, 2.36, 10.08], "Ti100": [4.56, 1.1, 8.98], "Ti101": [6.92, 3.5, 8.09], "Ti102": [8.45, 8.73, 8.5], "Ti103": [3.23, 9.59, 1.41], "Ti104": [5.26, 1.64, 6.4], "Ti105": [10.87, 10.64, 9.9], "H106": [4.84, 7.74, 11.92]}}, "gap_in_hse06_ev": 4.63, "gap_in_r2scan_ev": 3.29, "levels": [{"charges": "+1/0", "above_valence_edge_in_hse06_ev": 3.67, "below_conduction_edge_in_hse06_ev": 0.96, "above_valence_edge_in_r2scan_ev": 3.07, "notes_on_hse06": ["Here a carrier lies mainly on the film's atoms beyond the defect's first neighbours at charge 0, in a trap that the film has anyway or that the defect made."]}, {"charges": "0/−1", "above_valence_edge_in_hse06_ev": 4.03, "below_conduction_edge_in_hse06_ev": 0.6, "above_valence_edge_in_r2scan_ev": 2.92, "notes_on_hse06": ["Here a carrier lies mainly on the film's atoms beyond the defect's first neighbours at charge 0, in a trap that the film has anyway or that the defect made."]}], "vertical_levels": [{"from_charge": "−1", "to_charge": "0", "above_valence_edge_in_hse06_ev": 0.68, "below_conduction_edge_in_hse06_ev": 3.95}], "states_in_hse06": [{"charge": "+1", "unpaired_electrons": 0, "carriers": "on or beside the defect", "lowest_of_the_charges_tried_at_fermi_levels": "below 3.67 eV", "formation_energy_in_hse06_ev": -3.33, "formation_energy_in_r2scan_ev": -2.47, "correction_included_in_hse06_ev": 0.12, "bonds_of_the_added_H": "O at 0.99, Sr at 2.64 Å", "other_minima": [{"uncorrected_energy_over_this_in_hse06_ev": 0.07, "unpaired_electrons": 0}], "unpaired_electrons_tried_in_either_method": [0], "starts": {"HSE06": 2, "r²SCAN": 26}, "largest_force_ev_per_angstrom": 0.023, "relaxed_positions_of_atoms_that_moved_over_0.15_angstrom": {"O2": [3.86, 4.58, 11.34], "Sr82": [3.16, 6.09, 1.54], "Ti98": [4.32, 3.96, 9.46], "H106": [4.7, 4.37, 11.82]}}, {"charge": "0", "unpaired_electrons": 1, "carriers": "some trapped elsewhere in the film", "lowest_of_the_charges_tried_at_fermi_levels": "above 3.67 eV and below 4.03 eV", "formation_energy_in_hse06_ev": 0.35, "formation_energy_in_r2scan_ev": 0.6, "correction_included_in_hse06_ev": 0.04, "bonds_of_the_added_H": "O at 0.99, Sr at 2.65 Å", "atoms_with_most_spin": [{"atom": "Ti88", "spin": 0.85, "from_the_added_atom_angstrom": 5.6, "bonds": "O at 1.93, O at 1.97, O at 2.08, O at 2.12, O at 2.15, O at 2.22 Å"}], "other_minima": [{"uncorrected_energy_over_this_in_hse06_ev": 0.22, "unpaired_electrons": 1}, {"uncorrected_energy_over_this_in_hse06_ev": 1.95, "unpaired_electrons": 1, "carriers": "on or beside the defect"}], "unpaired_electrons_tried_in_either_method": [1], "starts": {"HSE06": 4, "r²SCAN": 24}, "largest_force_ev_per_angstrom": 0.017, "relaxed_positions_of_atoms_that_moved_over_0.15_angstrom": {"O2": [3.85, 4.59, 11.34], "O4": [2.25, 10.92, 0.4], "Sr82": [3.17, 6.11, 1.56], "Ti98": [4.32, 3.96, 9.47], "H106": [4.69, 4.36, 11.83]}}, {"charge": "−1", "unpaired_electrons": 0, "lowest_of_the_charges_tried_at_fermi_levels": "above 4.03 eV", "formation_energy_in_hse06_ev": 4.38, "formation_energy_in_r2scan_ev": 3.52, "correction_included_in_hse06_ev": 0.1, "bonds_of_the_added_H": "Sr at 2.56, Sr at 2.57, Sr at 2.59 Å", "other_minima": [{"uncorrected_energy_over_this_in_hse06_ev": -0.01, "unpaired_electrons": 2, "carriers": "some trapped elsewhere in the film"}], "unpaired_electrons_tried_in_either_method": [0, 2], "starts": {"HSE06": 2, "r²SCAN": 31}, "largest_force_ev_per_angstrom": 0.047, "relaxed_positions_of_atoms_that_moved_over_0.15_angstrom": {"O3": [3.1, 4.89, 8.47], "O6": [5.78, 1.47, 10.71], "O7": [7.16, 1.22, 0.96], "O15": [9.04, 7.13, 8.84], "O22": [6.78, 8.81, 8.37], "O44": [5.8, 6.52, 1.29], "O47": [5.27, 5.27, 6.06], "O54": [9.13, 9.39, 6.82], "O63": [7.68, 8.26, 12.1], "Sr69": [6.32, 9.77, 10.52], "Sr71": [5.89, 6.61, 8.06], "Sr78": [7.46, 5.73, 11.31], "Ti102": [8.53, 8.8, 8.4], "H106": [5.58, 7.31, 10.51]}}]}